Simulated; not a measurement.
{"formula": "Cu2AlBS4", "space_group": "I-4", "property": "electronic permittivity and Born charges", "method": {"name": "HSE06 perturbation theory, with the ions held, on the structure from r²SCAN", "program": "dft", "known_error": "In our tests of HSE06 on 19 crystals without moments, the electronic permittivity was typically 2% from the measured one, and at worst 35% too low."}, "notes": ["Those differ slightly, which adds to the error of any difference between the runs, and can by itself fail a check.", "The indices and the reflectance, at normal incidence, hold well below the gap and above the vibrations, and the polarisability is by Clausius and Mossotti's relation. A single permittivity is a mean over directions, and the single index and the reflectance follow from the mean electronic permittivity. The principal indices are listed lowest first, and the birefringence is their spread.", "Tensors have x along a and y in the plane of a and b, and a Born tensor is that of the atom at its site's listed position, with a row for each direction of the field. An element's sites are numbered in the structure's order.", "The structure's stability wasn't tested in HSE06.", "The remaining notes are on the crystal's structure and ground state.", "r²SCAN puts Cu's and Ag's filled d levels too high, so such a compound's gap is typically 0.6 to 1.1 eV too narrow, and can close."], "values": {"electronic_permittivity": 6.1, "refractive_index": 2.47, "principal_refractive_indices": [2.454, 2.477, 2.477], "birefringence": 0.023, "reflectance_below_the_gap": 0.179, "electronic_polarisability_Å3_per_formula_unit": 19.4, "electronic_permittivity_tensor": [[6.13, 0, 0], [0, 6.13, 0], [0, 0, 6.02]], "born_charges_e": [{"site": "Cu1", "mean": 0.6, "tensor": [[0.56, -0.12, 0], [0.12, 0.56, 0], [0, 0, 0.67]]}, {"site": "Cu2", "mean": 0.68, "tensor": [[0.82, 0.07, 0], [-0.07, 0.82, 0], [0, 0, 0.41]]}, {"site": "Al", "mean": 2.74, "tensor": [[2.64, -0.12, 0], [0.12, 2.64, 0], [0, 0, 2.94]]}, {"site": "B", "mean": 1.9, "tensor": [[1.89, 0, 0], [0, 1.89, 0], [0, 0, 1.93]]}, {"site": "S", "mean": -1.48, "tensor": [[-1.34, 0.15, 0.11], [0.06, -1.61, -0.6], [0.03, -0.59, -1.49]]}]}, "structure": {"cell": {"a": 5.122, "c": 9.85}, "sites": [["Cu", "2a", 0, 0, 0], ["Cu", "2c", 0, 0.5, 0.25], ["Al", "2b", 0, 0, 0.5], ["B", "2d", 0, 0.5, 0.75], ["S", "8g", 0.2192, 0.2794, 0.6362]], "relaxed_in": "r²SCAN", "starting_structure": "a calculated one, made by putting other elements into a structure from the Materials Project or the Crystallography Open Database and relaxing it with the learned potential PET-OMat"}, "ground_state": {"method": "r²SCAN", "program": "dft", "energy_above_hull_meV_per_atom": 12, "magnetic_order": "none"}, "run_times": {"this_property": ["HSE06 single point (8 atoms, 32 k-points): 14 s on 16 vCPUs (AMD EPYC).", "HSE06 DFPT permittivity and Born charges with their ground state (8 atoms, 32 k-points): 3.4 min on 16 vCPUs (AMD EPYC).", "HSE06 DFPT permittivity and Born charges with their ground state (8 atoms, 128 k-points): 7.1 min on 32 vCPUs (AMD EPYC).", "r²SCAN DFPT permittivity and Born charges with their ground state (8 atoms, 32 k-points): 54 s on 4 vCPUs (Intel Xeon).", "r²SCAN DFPT permittivity and Born charges with their ground state (8 atoms, 128 k-points, 128-point k-mesh for the density and further k-points of its own for the field's response): 10 s on 16 vCPUs (AMD EPYC).", "Together these used 4.9 vCPU-hours."]}}